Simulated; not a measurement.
{"formula": "Ba5Pb3", "space_group": "I4/mcm", "property": "Bader charges", "method": {"name": "r²SCAN, with Bader's analysis of the density", "program": "our DFT code", "known_error": "In our tests on over 100 crystals, our DFT code's and VASP's mean charges of an element differed by 0.01 e in the median, and by about 0.3 e at most, in perchlorates, where our DFT code's match a calculation with all the electrons."}, "notes": ["Sites are numbered by element in the order of the structure's list, and are given only where an element's atoms differ by 0.05 e or more.", "A Bader charge is not an oxidation state: in a salt it's usually smaller, and in an alloy it also counts how the atoms share the space.", "Our own script averages the atoms' charges, and gives any maximum of the density on a bond between two like atoms of a non-metal or metalloid to those atoms.", "Electrons between the atoms, as in an electride, count as an atom's unless the density has a maximum there.", "The values leave out spin–orbit coupling."], "caution": "The crystal's structure or ground state is in some doubt; see the notes after the results.", "values": {"mean_charges_e": {"Ba": 1.12, "Pb": -1.86}, "charges_of_unlike_sites_e": {"Pb1": -2.25, "Pb2": -1.67}, "mean_basin_volumes_Å3": {"Ba": 36.3, "Pb": 60.5}}, "structure": {"cell": {"a": 9.151, "c": 17.33}, "sites": [["Ba", "4c", 0, 0, 0], ["Ba", "16l", 0.1785, 0.6785, 0.1414], ["Pb", "4a", 0, 0, 0.25], ["Pb", "8h", 0.3811, 0.8811, 0]], "relaxed_in": "r²SCAN", "starting_structure": "a calculated one from the Materials Project"}, "ground_state": {"method": "r²SCAN", "program": "our DFT code", "energy_above_hull_meV_per_atom": 20, "magnetic_order": "none"}, "notes_on_the_results": {"notes": ["The remaining notes are on the crystal's structure and ground state.", "Only estimates put some other structures of this formula higher, so one may still be lower. They rest partly on a stored DFT result in our DFT code's r²SCAN+rVV10, shifted by a fit to the scale of our DFT code's r²SCAN, and partly on a structure that a learned potential relaxed, and DFT didn't.", "Spin–orbit coupling takes the ground state's density of states at the Fermi level from 0.21 to 0.33 per eV per atom."]}, "run_times": {"this_property": ["Our DFT code, r²SCAN single point with Bader charges (16 atoms, 147 k-points): 16 s on 16 vCPUs (AMD EPYC)."]}}